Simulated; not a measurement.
{"formula": "Zn2PN3", "space_group": "Cmc2_1", "property": "core-level binding energy in X-ray photoemission", "of": {"line": "Zn 2p3/2"}, "method": {"name": "HSE06 without the valence electrons' spin–orbit coupling, with a core electron taken out of one atom in a supercell of 72 atoms, and the valence electrons relaxed (ΔSCF)", "program": "dft", "known_error": "In our tests without moments, this calculation in HSE06 put 15 measured lines of elements past Ti too low by 0.4 to 2.8 eV, so only differences between one element's crystals should be set against measurements."}, "notes": ["The hole leaves the supercell charged. The DFT code adds 0.45 eV for its periodic images, with the electrons' permittivity of 5.0 to 5.1 that it gives in r²SCAN.", "Counted from the valence band's top, an energy tells as much of that top as of the atom's charge, and a spectrum that is counted from the Fermi level would lie higher.", "The energies are the calculation's own, with no measured line to set their scale. In the supercell, the DFT code's search for a lower state of the electrons was off. Satellites, vibrations and surfaces are left out.", "The remaining notes are on the crystal's structure and ground state.", "The gap in r²SCAN is typically 20 to 30% too narrow, by our tests."], "structure": {"cell": {"a": 9.329, "b": 5.448, "c": 4.931}, "sites": [["Zn", "8b", 0.165, 0.1593, 0], ["P", "4a", 0, 0.3401, 0.4871], ["N", "4a", 0, 0.3811, 0.8335], ["N", "8b", 0.1445, 0.1958, 0.4043]], "relaxed_in": "r²SCAN", "starting_structure": "a calculated one from the Materials Project"}, "values": {"binding_energy_from_the_valence_band_top_eV": 1017.33, "counted_from": "the valence band's top"}, "ground_state": {"method": "r²SCAN", "program": "dft", "energy_above_hull_meV_per_atom": 0, "magnetic_order": "none"}, "notes_on_the_results": {"notes": ["The same calculation in plain r²SCAN gives 1023.29 eV. Part of that difference is the core's own, and alike in all of the element's crystals."]}, "run_times": {"this_property": ["HSE06 single point (12 atoms, 36 k-points): 13 s on 16 vCPUs (AMD EPYC).", "r²SCAN DFPT permittivity and Born charges with their ground state (12 atoms, 72 k-points, further k-points of its own for the field's response): 8 s on 16 vCPUs (AMD EPYC).", "pydefect, image-charge correction: 2 s on 4 vCPUs (AMD EPYC).", "HSE06 ΔSCF core-level binding energy from a ground state and a spin-polarised core-hole run (72 atoms, 6 k-points): 26 min on 16 vCPUs (AMD EPYC).", "r²SCAN single point (12 atoms, 36 k-points): 5 s on 4 vCPUs (AMD EPYC).", "r²SCAN ΔSCF core-level binding energy from a ground state and a spin-polarised core-hole run (72 atoms, 6 k-points): 57 s on 16 vCPUs (AMD EPYC).", "Together these used 7.2 vCPU-hours."]}}